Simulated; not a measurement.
{"step": "cyclo[CH2CH2CH2CH2CH]* → cyclo[CH2CH2CH2CHCH]* + H*", "face": "ScSi(010)", "about": "Part of a network of reactions for the thermal atomic layer deposition of ScSi on itself. The slab was cut from the crystal at rev-vdW-DF2's lattice (a = 3.975, b = 9.870, c = 3.658 Å), and is 7.6 Å thick, with its lowest 50% of atoms held and Sc and Si outermost. In rev-vdW-DF2 it had the lowest surface energy of 26 endings of 9 low-index faces that aren't polar, each in its smallest cell, at chemical potentials midway between those of the film's equilibria with its two neighbouring solids. In rev-vdW-DF2's tests of this slab with Cl, CO and an adatom, a finer k-mesh than the energies' moved an energy of adsorption by up to 0.01 eV (0.6%), a wider cell (where the site was the same) by 0.007 eV (0.3%), and more held layers by 0.02 eV (1.1%), where the percentages are of those energies' mean size. Its low work function can bring the program's warning of density in the vacuum, but 7.5 Å more vacuum moved the energies of HN(CH₃)₂, CH₃ and Br by at most 0.001 eV (0.1% of their binding).", "method": "Plane-wave PAW DFT in our DFT code. rev-vdW-DF2 made the structures and vibrations, from starts that learned potentials proposed, and r²SCAN+rVV10, optB88-vdW and RPBE are single points on those structures. optB88-vdW is close kin to rev-vdW-DF2, so their agreement shows little, and RPBE has no dispersion, so it binds large fragments too weakly. A star marks what is adsorbed. Each fragment is alone in its cell on a clean face, where a film that grows is crowded and rough. Energies are electronic, with no zero-point energy unless they say so. The slab is Sc32Si32, with its lowest 32 atoms held, in a cell of 1.16 nm² by 25 Å, with a dipole correction. Its k-mesh is 2×2 shifted for structures and 3×3 for energies, which are extrapolated from a Gaussian smearing of 0.2 eV. Each energy had a search for lower electronic states. rev-vdW-DF2's also tested for a magnet, and the other methods have spin only where it found one. Wavenumbers are with the slab held still, so by the reduced mass the stretch of a bond to one of its atoms is too low, by up to about half where that atom is much the lighter. Reactants and products are each at their lowest found, and apart, from runs that aren't among those timed here. Atoms count as bonded within 1.22 times the sum of their covalent radii plus 0.1 Å, and hollows of different stacking aren't told apart.", "search": "The learned potential PET-MAD began 18 scans and 40 guesses with the bonds half made, and refined the lowest, which it also tried at 24 other places. Another learned potential climbed from 32 copies of the lowest tops. DFT tried 3 of the lowest paths, and a lower one may exist. Moves between sites and conformers are taken to be faster than the step. One calculator jumped between all these structures, which is the likely cause of any warning on its trajectory's energy.", "known_errors": ["Against 15 barriers of small molecules on Ru, Rh, Ir and NiAl, derived from measurements (three are those of functionals that match molecular beams, one of them RPBE), the mean absolute error was 0.41 eV (46% of the mean size) in rev-vdW-DF2, 0.50 (55%) in r²SCAN+rVV10, 0.35 (39%) in optB88-vdW and 0.16 (18%) in RPBE. On average rev-vdW-DF2 put the 7 from the gas 0.56 eV (77%) too low, the 5 splittings on the surface 0.29 eV (31%) too low and the 3 recombinations 0.28 eV (22%) too high. In rev-vdW-DF2, 29 differences between them of over 0.2 eV (0.87 on average) were 58% off, and 86% had the right sign. So rev-vdW-DF2 missed our pass mark (0.2 eV and 25%, with differences under 50% off and 85% right in sign). RPBE met it. Trends between faces are barely tested. No measured case had a halogen, a precursor or a large ligand, or was on Mo or a silicide.", "A random 162 steps were searched again on PET-MAD alone, about three times as hard and from another seed. In rev-vdW-DF2 its top was over 0.1 eV lower (about 14% of a typical barrier) in 24, and that much higher in 11. Only 10 of the lower ones were converged saddles that lead to the products, and those were at most 0.5 eV lower.", "As a test of the program alone, VASP made r²SCAN+rVV10 single points on the same structures for 1099 steps of smaller fragments without spin. Its barriers differed from our DFT code's by a mean 0.004 eV (0.6% of their mean size), and by at most 0.03."], "outcome": "The top is a saddle that was converged on DFT's forces, with a negative curvature along its mode. DFT relaxations from its two sides gave the structures before and after it. Those could stop at 0.05 eV/Å, so either may be a shelf and no true minimum.", "top_above_the_reactants_eV": {"rev-vdW-DF2": 0.73, "r²SCAN+rVV10": 0.81, "optB88-vdW": 0.71, "RPBE": 0.69, "range": "0.12 eV, 16% of their mean size (0.10 eV without RPBE)"}, "reaction_energy_eV": {"rev-vdW-DF2": 0.39, "r²SCAN+rVV10": 0.41, "optB88-vdW": 0.33, "RPBE": 0.41, "range": "0.08 eV, 21% of their mean size (0.08 eV without RPBE)", "signs": "agree"}, "rates": {"about": "By transition-state theory, at kT/h over the highest in free energy of the top and the two sides, with no tunnelling, diffusion or count of equivalent paths. Where two fragments meet, a constant is per site, and is to be multiplied by both coverages. The adsorbate's atoms vibrate harmonically on a rigid slab, with imaginary modes and those under 50 cm⁻¹ raised to that, which understates the entropy of what is loosely bound.", "°C": [200, 300, 400], "forward": {"rev-vdW-DF2_zero_point_change_to_the_top_eV": -0.16, "rev-vdW-DF2_prefactor_over_the_top_at_300_°C_per_s": "1.1e+13", "log10_rate_constant_per_s": {"rev-vdW-DF2": [6.9, 8.0, 8.8], "r²SCAN+rVV10": [6.0, 7.3, 8.2], "optB88-vdW": [7.0, 8.1, 8.9], "RPBE": [7.3, 8.3, 9.1], "range": [1.3, 1.0, 0.9], "range_without_RPBE": [1.0, 0.8, 0.7]}}, "backward": {"rev-vdW-DF2_zero_point_change_to_the_top_eV": 0.06, "rev-vdW-DF2_prefactor_over_the_top_at_300_°C_per_s": "1.2e+13", "log10_rate_constant_per_s": {"rev-vdW-DF2": [8.8, 9.6, 10.1], "r²SCAN+rVV10": [8.2, 9.1, 9.7], "optB88-vdW": [8.3, 9.1, 9.7], "RPBE": [9.4, 10.1, 10.5], "range": [1.2, 1.0, 0.8], "range_without_RPBE": [0.6, 0.5, 0.4]}}}, "in_rev-vdW-DF2": {"apart": {"cyclo[CH2CH2CH2CH2CH]*": "C to 2 Sc; C to 1 Sc (×2); H to 1 Sc (×2)", "cyclo[CH2CH2CH2CHCH]*": "C to 2 Sc; C to 1 Sc", "H*": "H to 2 Sc"}, "along_the_path": {"before": {"eV_against_the_top_on_the_structures_mesh": -0.73, "parting_C3–H4_Å": 1.14, "bonded": "C to 2 Sc; C to 1 Sc (×2); H to 1 Sc (×2)"}, "top": {"eV_against_the_top_on_the_structures_mesh": 0.0, "parting_C3–H4_Å": 1.72, "bonded": "C to 1 Sc (×2); H to 2 Sc"}, "after": {"eV_against_the_top_on_the_structures_mesh": -0.15, "parting_C3–H4_Å": 2.52, "bonded": "H to 2 Sc"}}, "at_the_top": {"bonds_to_the_slab_Å": {"C1–Sc(s)": [2.5], "C3–Sc(s)": [2.68], "H4–Sc(s)": [1.99, 2.15]}, "own_bonds_Å": {"C1–C3": 1.4, "C3–C6": 1.52, "C6–C9": 1.54, "C1–C12": 1.52, "C9–C12": 1.54}, "bader_charge_e": -0.72, "bader_charges_e": {"C1": -0.24, "C3": -0.08, "C6": 0.05, "C9": 0.04, "C12": 0.04}, "work_function_eV": {"clean": 2.93, "with_it": 2.85}, "d_band_centre_of_the_bonded_atoms_when_clean_eV": 1.38, "largest_move_of_a_slab_atom_Å": 0.26, "wavenumbers_cm-1": "502i 53 57 89 126 197 226 326 420 566 653 722 784 825 844 894 904 942 1002 1007 1064 1087 1126 1157 1201 1212 1241 1257 1262 1317 1391 1412 1421 1441 2818 2876 2910 2936 2961 2996 3050 3066", "structure_Å": "C1 0.00 0.00 2.62; H2 -0.26 1.06 2.57; C3 -0.97 -0.99 2.79; H4 -1.49 -1.73 1.33; H5 -2.03 -0.74 2.95; C6 -0.36 -2.20 3.46; H7 -0.59 -2.15 4.54; H8 -0.73 -3.17 3.08; C9 1.15 -2.00 3.24; H10 1.40 -2.42 2.24; H11 1.78 -2.50 3.98; C12 1.33 -0.47 3.19; H13 1.46 -0.08 4.21; H14 2.21 -0.17 2.60; Sc(s) -0.42 -0.49 0.21; Sc(s) -2.71 -2.97 0.06"}}, "run_times": ["a search for a fragment's poses with the learned potential PET-MAD (78 atoms): 613 s on 16 vCPUs (AMD EPYC).", "a search for a step's saddles with the learned potential PET-MAD (78 atoms): 978 s on 16 vCPUs (AMD EPYC).", "rev-vdW-DF2 search for a saddle and its ends in our DFT code, with the learned potential PET-MAD choosing the steps (78 atoms): 645 s on 16 vCPUs (AMD EPYC).", "rev-vdW-DF2 relaxation of a slab in our DFT code (64 atoms): 66 s on 16 vCPUs (Intel Xeon).", "rev-vdW-DF2 single point on a slab in our DFT code, with a search for lower electronic states, 3 runs (64 to 78 atoms): 26 to 328 s each on 16 vCPUs (AMD EPYC, Intel Xeon).", "r²SCAN+rVV10 single point on a slab in our DFT code, with a search for lower electronic states, 2 runs (64 to 78 atoms): 99 to 146 s each on 16 vCPUs (AMD EPYC).", "optB88-vdW single point on a slab in our DFT code, with a search for lower electronic states, 2 runs (64 to 78 atoms): 34 to 52 s each on 16 vCPUs (AMD EPYC, Intel Xeon).", "RPBE single point on a slab in our DFT code, with a search for lower electronic states, 2 runs (64 to 78 atoms): 30 to 48 s each on 16 vCPUs (AMD EPYC, Intel Xeon).", "searches for saddles and their ends with a learned potential, and not DFT (78 atoms): 20 s on one shared H100.", "rev-vdW-DF2 force constants of an adsorbate by finite differences in our DFT code, 3 runs (78 atoms): 410 to 446 s each on 16 vCPUs (AMD EPYC)."]}